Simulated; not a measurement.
{"title": "Ag dissolved in RuTi", "series": ["Ag in intermetallic compounds, on a host atom's site", "Guests in RuTi, on the Ru site", "Guests in RuTi, on the Ti site"], "method": "Plane-wave PAW DFT in our DFT code, in a neutral periodic cell of the ideal crystal, of fixed size, at 0 K, with no zero-point energy or spin–orbit coupling. The learned potential PET-OMat-S 1.0 proposed starting structures, and gives none of the values. r²SCAN relaxed them with quicker settings: a 2×2×2 k-mesh, a smearing of 0.2 eV, coarser grids, larger cores for a host's late metals, and plane waves that fade out around 390 eV. r²SCAN's energies are single points at those structures, on a 5×5×5 mesh (interpolated from a coarser one) with that cutoff at 450 eV and a search for lower electronic and magnetic states, and are extrapolated from a smearing of 0.1 eV to none. PBEsol, RPBE and optB86b-vdW gave single points on the coarse mesh, with spin only where r²SCAN has moments and with those structures stretched to each one's own lattice, and take r²SCAN's correction for the mesh.", "definitions": "A solution energy is that of putting one guest atom in the crystal, and is positive where that costs energy. The guest comes from face-centred cubic Ag. A removed host atom goes to a reservoir at either of two limits. Each is where the host meets that pure element (hexagonal close-packed Ru; hexagonal close-packed Ti) or, if that comes first, where the other element's vacancies cost nothing. Each method has its own limits, which are named as in r²SCAN. These are outer bounds, which ignore antisites, the host's other compounds and any that the guest would form. A relaxation volume is by how much the defect would swell a free crystal, from the cell's pressure. The strain energy is roughly what that swelling would take off the solution energy, and hasn't been taken off. A route's highest saddle includes the making of any vacancy, and so is its activation energy in equilibrium, along its easiest direction. Routes and sites that aren't listed aren't compared, and may be lower.", "known_errors": "These solution energies haven't been checked against measurements. In compounds, activation energies were on average 51% off the measured ones, and 9 of 10 were too high. That misses our mark for the values. In tests, a final mesh 1.6 times as dense moved 9 solution energies by 0.03 eV on average (0.9% of their size, and 0.06 eV at most). Cells of twice the size moved 15 solution energies by 0.05 eV on average (1.4% of their size, and 0.19 eV at most). VASP in our DFT code's place moved 9 solution energies by 0.01 eV on average (0.3% of their size, and 0.03 eV at most).", "doubts": ["Some of these results are doubtful; see the notes after them."], "host": {"name": "RuTi", "structure": "CsCl type", "space_group": "Pm-3m (221)", "r²SCAN lattice constants, Å": [3.066, 3.066, 3.066], "r²SCAN bulk modulus, GPa": 229, "supercell": "108 sites, at least 13.01 Å from their images", "formation energy, eV per atom": {"r²SCAN": -0.85, "PBEsol": -0.75, "RPBE": -0.74, "optB86b-vdW": -0.76}, "r²SCAN mean Bader charges, e": {"Ru": -1.45, "Ti": 1.45}, "r²SCAN chemical potentials, in eV from the pure elements'": {"Ru-rich": {"Ru": 0.0, "Ti": -1.7}, "Ti-rich": {"Ru": -1.7, "Ti": 0.0}}}, "sites": {"on the Ru site": {"solution energy, eV": {"against pure Ru": {"r²SCAN": 2.72, "PBEsol": 2.34, "RPBE": 2.43, "optB86b-vdW": 2.38}, "Ru-rich": {"r²SCAN": 2.72, "PBEsol": 2.34, "RPBE": 2.43, "optB86b-vdW": 2.38}, "Ti-rich": {"r²SCAN": 1.03, "PBEsol": 0.83, "RPBE": 0.94, "optB86b-vdW": 0.85}}, "agreement": "r²SCAN, PBEsol, RPBE and optB86b-vdW put its value against pure Ru from 2.34 to 2.72 eV, a spread of 14% of r²SCAN's value.", "in r²SCAN": {"guest's nearest atoms' distances, Å": {"Ti": [2.71, 2.71, 2.71, 2.71, 2.71, 2.71, 2.71, 2.71], "Ru": [3.07, 3.07, 3.07, 3.07, 3.07, 3.08]}, "guest's Bader charge, e": -0.99, "guest's Bader volume, Å³": 18.3, "guest's moment, μB": 0.0, "relaxation volume, Å³": 4.3, "those distances in the perfect crystal, Å": {"Ti": [2.66, 2.66, 2.66, 2.66, 2.66, 2.66, 2.66, 2.66], "Ru": [3.07, 3.07, 3.07, 3.07, 3.07, 3.07]}, "guest's distance from the site, Å": 0.0, "largest move of a host atom, Å": 0.05, "strain energy of the fixed cell, eV": 0.01, "atoms around the guest (x y z from it, Å)": "Ti -1.56 -1.56 1.56; Ti 1.57 -1.56 1.56; Ti -1.56 -1.56 -1.56; Ti 1.56 -1.56 -1.56; Ti -1.56 1.57 1.56; Ti 1.56 1.57 1.56; Ti 1.56 1.57 -1.56; Ti -1.56 1.57 -1.56; Ru 0.00 0.00 3.07; Ru 0.00 -3.07 0.00; Ru 0.00 0.00 -3.07; Ru -3.07 0.00 0.00; Ru 3.07 0.00 0.00; Ru 0.00 3.08 0.00"}}, "on the Ti site": {"solution energy, eV": {"against pure Ti": {"r²SCAN": 2.84, "PBEsol": 2.52, "RPBE": 2.53, "optB86b-vdW": 2.42}, "Ru-rich": {"r²SCAN": 1.14, "PBEsol": 1.01, "RPBE": 1.05, "optB86b-vdW": 0.9}, "Ti-rich": {"r²SCAN": 2.84, "PBEsol": 2.52, "RPBE": 2.53, "optB86b-vdW": 2.42}}, "agreement": "r²SCAN, PBEsol, RPBE and optB86b-vdW put its value against pure Ti from 2.42 to 2.84 eV, a spread of 15% of r²SCAN's value.", "in r²SCAN": {"guest's nearest atoms' distances, Å": {"Ru": [2.75, 2.75, 2.75, 2.75, 2.75, 2.75, 2.75, 2.75], "Ti": [2.99, 2.99, 2.99, 2.99, 2.99, 2.99]}, "guest's Bader charge, e": -0.37, "guest's Bader volume, Å³": 15.6, "guest's moment, μB": 0.0, "relaxation volume, Å³": 1.9, "those distances in the perfect crystal, Å": {"Ru": [2.66, 2.66, 2.66, 2.66, 2.66, 2.66, 2.66, 2.66], "Ti": [3.07, 3.07, 3.07, 3.07, 3.07, 3.07]}, "guest's distance from the site, Å": 0.0, "largest move of a host atom, Å": 0.09, "strain energy of the fixed cell, eV": 0.0, "atoms around the guest (x y z from it, Å)": "Ru -1.59 1.59 1.59; Ru 1.59 -1.59 1.59; Ru 1.59 1.59 -1.59; Ru 1.59 -1.59 -1.59; Ru -1.59 -1.59 1.59; Ru -1.59 -1.59 -1.59; Ru 1.59 1.59 1.59; Ru -1.59 1.59 -1.59; Ti -2.99 0.00 0.00; Ti 2.99 0.00 0.00; Ti 0.00 -2.99 0.00; Ti 0.00 2.99 0.00; Ti 0.00 0.00 2.99; Ti 0.00 0.00 -2.99"}}}, "compared": {"Ru-rich": {"lowest of these sites": {"r²SCAN": "Ti site", "PBEsol": "Ti site", "RPBE": "Ti site", "optB86b-vdW": "Ti site"}, "each route's highest saddle over the guest on its lowest site, eV": {"by Ru vacancies": {"r²SCAN": 8.37, "PBEsol": 7.86, "RPBE": 7.46, "optB86b-vdW": 7.87}, "by Ti vacancies": {"r²SCAN": 5.02, "PBEsol": 5.2, "RPBE": 4.62, "optB86b-vdW": 4.89}}, "lowest of these routes": {"r²SCAN": "by Ti vacancies", "PBEsol": "by Ti vacancies", "RPBE": "by Ti vacancies", "optB86b-vdW": "by Ti vacancies"}}, "Ti-rich": {"lowest of these sites": {"r²SCAN": "Ru site", "PBEsol": "Ru site", "RPBE": "Ru site", "optB86b-vdW": "Ru site"}, "each route's highest saddle over the guest on its lowest site, eV": {"by Ru vacancies": {"r²SCAN": 5.09, "PBEsol": 5.02, "RPBE": 4.61, "optB86b-vdW": 4.86}, "by Ti vacancies": {"r²SCAN": 8.52, "PBEsol": 8.41, "RPBE": 7.68, "optB86b-vdW": 7.99}}, "lowest of these routes": {"r²SCAN": "by Ru vacancies", "PBEsol": "by Ru vacancies", "RPBE": "by Ru vacancies", "optB86b-vdW": "by Ru vacancies"}}}, "notes_on_the_results": {"doubts": ["In r²SCAN the guest and a vacancy on the Ti sites still repel by 0.30 eV when 5.31 Å apart. If that comes from the cell's size, that site's solution, binding and activation energies are off by up to as much.", "The route by Ru vacancies has doubts, which its own record lists.", "The route by Ti vacancies has doubts, which its own record lists."]}, "run_times": ["r²SCAN relaxation of the perfect supercell, in our DFT code (108 atoms): 68 s on 16 vCPUs (AMD EPYC).", "r²SCAN single points at the full cutoff, on the fine mesh with a search for lower electronic states, and on the coarse mesh, in our DFT code (108 atoms): 961 s on 16 vCPUs (AMD EPYC).", "single points in PBEsol, RPBE, optB86b-vdW, in our DFT code (108 atoms): 217 s on 8 vCPUs (AMD EPYC).", "relaxations of a reference crystal or molecule in each functional, in our DFT code, 8 runs (1 to 2 atoms): 6 to 16 s each on 8 vCPUs (AMD EPYC, Intel Xeon).", "a search for single sites' forms with the learned potential PET-OMat-S 1.0, which only proposes structures, 2 runs (108 atoms): 56 to 64 s each on 4 vCPUs (AMD EPYC, Intel Xeon).", "r²SCAN relaxations of one site, in our DFT code, 2 runs (108 atoms): 75 to 76 s each on 8 vCPUs (AMD EPYC).", "r²SCAN single points at the full cutoff, on the fine mesh with a search for lower electronic states, and on the coarse mesh, in our DFT code, 2 runs (108 atoms): 43 to 50 s each on one H100.", "single points in PBEsol, RPBE, optB86b-vdW, in our DFT code, 2 runs (108 atoms): 14 to 16 s each on one H100."]}